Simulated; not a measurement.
{"formula": "BaYAuSe3", "space_group": "Cmcm", "property": "effective masses", "method": {"name": "r²SCAN+rVV10 without spin–orbit coupling or phonons, as the bare bands' conductivity masses, averaged over each edge's carriers at 300 K", "program": "The DFT code and BoltzTraP2 26.3.1", "known_error": "In our tests against HSE06 with spin–orbit coupling, r²SCAN's mean masses were 8% off for the electrons of 12 semiconductors and 13% off for the holes of nine, which were mostly too light."}, "notes": ["A carrier's mass is the harmonic mean over directions.", "The distance to the next band is the least at one k-point, among the states within 0.1 eV of the edge.", "Spin–orbit coupling on its heavy atoms can change the masses markedly.", "Coordinates of k are in the reciprocal axes of the conventional cell.", "The remaining notes are on the crystal's structure and ground state.", "The gap in r²SCAN+rVV10 is typically 20 to 30% too narrow, by our tests."], "structure": {"cell": {"a": 4.213, "b": 14.101, "c": 10.664}, "sites": [["Ba", "4c", 0, 0.2481, 0.25], ["Y", "4a", 0, 0, 0], ["Au", "4c", 0, 0.5368, 0.25], ["Se", "4c", 0, 0.9213, 0.25], ["Se", "8f", 0, 0.3615, 0.5485]], "relaxed_in": "r²SCAN+rVV10", "starting_structure": "a calculated one from the Alexandria database"}, "values": {"electron_mass_mₑ": 0.87, "electron_masses_by_direction_mₑ": {"along a": 0.45, "along c": 1.4, "along b": 1.9}, "electron_density_of_states_mass_mₑ": 1.1, "effective_density_of_conduction_states_at_300_K_per_cm3": 3e+19, "conduction_bottom_at": "zone-boundary point k = (0, 1, 0)", "distance_to_the_next_conduction_band_eV": 0.05, "hole_mass_mₑ": 0.6, "hole_masses_by_direction_mₑ": {"along a": 0.3, "along c": 1.0, "along b": 1.4}, "hole_density_of_states_mass_mₑ": 0.69, "effective_density_of_valence_states_at_300_K_per_cm3": 1.4e+19, "valence_top_at": "Γ", "distance_to_the_next_valence_band_eV": 0.06}, "ground_state": {"method": "r²SCAN+rVV10", "program": "dft", "energy_above_hull_meV_per_atom": 16, "magnetic_order": "none"}, "run_times": {"this_property": ["r²SCAN+rVV10 single point with band energies, 6 runs (12 atoms, 48 k-points): from 12 s (bands at 42 k-points) to 23 s (bands at 320 k-points) on 16 vCPUs (AMD EPYC), summing to 1.8 min.", "BoltzTraP2, band interpolation and Boltzmann transport (12 atoms, 6 bands, 490 irreducible k-points): 10 s on 4 vCPUs (Intel Xeon).", "Together these used 30 vCPU-minutes."]}}